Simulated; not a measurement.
{"formula": "Zn2TeS", "space_group": "Cm", "property": "band gap", "method": {"name": "HSE06, without phonons or spin–orbit coupling, but for the values that name the coupling", "program": "dft", "known_error": "In our tests on 150 semiconductors to which it gave 1 to 4 eV, HSE06 missed the measured gap by 0.3 eV on average, and was up to about 1 eV too narrow in ionic ones."}, "notes": ["The change that spin–orbit coupling makes to the gap is from HSE06 made self-consistent with it.", "In our tests on 16 gaps under 4 eV, HSE06 with the coupling was 0.2 eV narrower than measured on average, and it can be 1 eV narrower in an ionic crystal."], "values": {"band_gap_eV": 2.1, "gap_type": "direct", "valence_top_at": "Γ", "conduction_bottom_at": "Γ", "least_direct_gap_eV": 2.1, "band_gap_with_spin_orbit_eV": 1.99, "least_direct_gap_with_spin_orbit_eV": 1.99}, "measured": ["Measured on ZnS0.5Te0.5 (alloy): band gap 2.36 eV."], "structure": {"cell": {"a": 13.464, "b": 4.078, "c": 7.038, "beta": 100.4}, "sites": [["Zn", "2a", 0, 0, 0], ["Zn", "2a", 0.228, 0, 0.7482], ["Zn", "2a", 0.472, 0, 0.4432], ["Zn", "2a", 0.7438, 0, 0.2032], ["Te", "2a", 0.4256, 0, 0.7915], ["Te", "2a", 0.6694, 0, 0.5257], ["S", "2a", 0.1784, 0, 0.0485], ["S", "2a", 0.9211, 0, 0.2751]], "relaxed_in": "r²SCAN", "starting_structure": "a calculated one from the Alexandria database"}, "ground_state": {"method": "r²SCAN", "program": "dft", "energy_above_hull_meV_per_atom": 50, "band_gap_eV": 1.62, "band_gap_with_spin_orbit_eV": 1.52, "magnetic_order": "none"}, "run_times": {"this_property": ["HSE06 single point with band energies (8 atoms, 64 k-points, bands at 1 k-point): 83 s on 16 vCPUs (AMD EPYC).", "HSE06 single point (8 atoms, 16 k-points): 15 s on 16 vCPUs (AMD EPYC).", "HSE06+SOC single point (8 atoms, 16 k-points): 76 s on 16 vCPUs (AMD EPYC).", "Together these used 46 vCPU-minutes."]}}